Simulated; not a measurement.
{"formula": "ScTi4Ni5", "space_group": "P4/mmm", "property": "magnetic moments under pressure", "method": {"name": "r²SCAN, from cells of slightly less and more volume with the shape and atoms relaxed, at 0 K", "program": "dft", "known_error": "In our tests of r²SCAN on three strongly magnetic metals, the net moment's fall with pressure was within 12% of the measured one in two of them, but three times too small in YFe₂, and in 29 crystals whose d ln m/d ln V was 1 or more, another meta-GGA found no magnetic order in half, and typically differed by a factor of two in the rest."}, "caution": "The crystal's structure or ground state is in some doubt; see the notes after the results.", "structure": {"cell": {"a": 3.052, "c": 14.931}, "sites": [["Sc", "1a", 0, 0, 0], ["Ti", "2g", 0, 0, 0.2086], ["Ti", "2g", 0, 0, 0.4037], ["Ni", "1d", 0.5, 0.5, 0.5], ["Ni", "2h", 0.5, 0.5, 0.1252], ["Ni", "2h", 0.5, 0.5, 0.3094]], "relaxed_in": "r²SCAN", "starting_structure": "a calculated one from the Alexandria database"}, "values": {"log_moment_slope_with_log_volume": 2.97, "hydrostatic_bulk_modulus_GPa": 150}, "ground_state": {"method": "r²SCAN", "program": "dft", "energy_above_hull_meV_per_atom": 46, "magnetic_order": "antiferromagnetic"}, "notes_on_the_results": {"notes": ["With 2% less and more volume (steps of 0.02 in ln V), and the shape and atoms relaxed, in the same magnetic order, the pressure changes by +3.12 and −2.88 GPa, which is a bulk modulus of 150 GPa. Each 1% of volume changes a by 0.33% and c by 0.34%.", "The integral of the spin density's size, which is 0.27 μB per atom, changes by −6.33% when squeezed and by +5.57% when stretched, so d ln m/d ln V is 2.97.", "The remaining notes are on the crystal's structure and ground state.", "Only some starts reach its moments, and DFT often gives such a metal moments that the real one lacks, so this one's may not be real."]}, "run_times": {"this_property": ["r²SCAN relaxation in a fixed cell, 5 runs (20 atoms, 324 k-points, spin-polarised): from 52 s (1 step) to 1.8 min (3 steps) on 16 vCPUs (AMD EPYC), summing to 7.1 min."]}}